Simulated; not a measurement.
{"formula": "Ta3O6N", "space_group": "Cm", "property": "infrared spectrum", "method": {"name": "r²SCAN, from the harmonic vibrations at Γ and the Born charges", "program": "dft", "known_error": "In our tests of r²SCAN on 200 measured infrared and Raman lines of 41 crystals, half of the frequencies were within 1.6% and nine in ten within 7%, soft ones worst, but no intensity was compared with a measurement."}, "notes": ["By symmetry, the optical modes are 58A′ + 29A″, seen in both Raman and infrared spectra.", "Only a few kinds of bond are examined in naming a mode's motion, so it may also stretch others.", "The lines are at their harmonic, transverse frequencies, and a negative one is imaginary. Stability away from Γ wasn't calculated. Intensities are areas, averaged over directions and for a mole of the formula as it's written. A relative one has the largest as 100. Brackets give the direction of the field that is absorbed. Only the main shares of the kinetic energy are given.", "The values leave out spin–orbit coupling.", "The remaining notes are on the crystal's structure and ground state.", "The gap in r²SCAN is typically 20 to 30% too narrow, by our tests."], "caution": "Some of these results are doubtful; see the notes after them.", "structure": {"cell": {"a": 20.724, "b": 3.855, "c": 11.924, "beta": 120}, "sites": [["Ta", "2a", 0, 0, 0], ["Ta", "2a", 0.0238, 0, 0.7457], ["Ta", "2a", 0.1027, 0, 0.3717], ["Ta", "2a", 0.2098, 0, 0.7411], ["Ta", "2a", 0.6284, 0, 0.0036], ["Ta", "2a", 0.7354, 0, 0.3705], ["Ta", "2a", 0.8113, 0, 0.0002], ["Ta", "2a", 0.8391, 0, 0.7391], ["Ta", "2a", 0.9199, 0, 0.373], ["O", "2a", 0.0184, 0, 0.3846], ["O", "2a", 0.0474, 0, 0.1844], ["O", "2a", 0.1269, 0, 0.7587], ["O", "2a", 0.1661, 0, 0.5629], ["O", "2a", 0.2104, 0, 0.37], ["O", "2a", 0.2946, 0, 0.9596], ["O", "2a", 0.3216, 0, 0.7477], ["O", "2a", 0.4187, 0, 0.3721], ["O", "2a", 0.5175, 0, 0.0019], ["O", "2a", 0.5477, 0, 0.7915], ["O", "2a", 0.6287, 0, 0.3742], ["O", "2a", 0.6715, 0, 0.1816], ["O", "2a", 0.7153, 0, 0.9959], ["O", "2a", 0.7904, 0, 0.559], ["O", "2a", 0.8199, 0, 0.3586], ["O", "2a", 0.8718, 0, 0.1776], ["O", "2a", 0.8957, 0, 0.9591], ["O", "2a", 0.9689, 0, 0.5671], ["N", "2a", 0.0923, 0, 0.969], ["N", "2a", 0.7481, 0, 0.7832], ["N", "2a", 0.9438, 0, 0.7915]], "relaxed_in": "r²SCAN", "starting_structure": "a calculated one from the Materials Project"}, "values": {"infrared_active_lines": 87, "strongest_line_cm-1": null, "as_calculated_for_the_unstable_structure": {"strongest_line_cm-1": 516, "its_intensity_km_per_mol": 4064, "total_intensity_km_per_mol": 22465, "highest_polar_longitudinal_frequency_cm-1": 1039, "lines": [{"frequency_cm-1": -35, "symmetry": "A″ (∥ b)", "relative_intensity": 4, "raman_active": true, "kinetic_energy": "Ta 98%"}, {"frequency_cm-1": 44, "symmetry": "A″ (∥ b)", "relative_intensity": 0, "raman_active": true, "kinetic_energy": "Ta 87%"}, {"frequency_cm-1": 51, "symmetry": "A′ (⊥ b)", "relative_intensity": 0, "raman_active": true, "kinetic_energy": "Ta 90%"}, {"frequency_cm-1": 60, "symmetry": "A″ (∥ b)", "relative_intensity": 0, "raman_active": true, "kinetic_energy": "Ta 94%"}, {"frequency_cm-1": 68, "symmetry": "A′ (⊥ b)", "relative_intensity": 0, "raman_active": true, "kinetic_energy": "Ta 96%"}, {"frequency_cm-1": 82, "symmetry": "A″ (∥ b)", "relative_intensity": 0, "raman_active": true, "kinetic_energy": "Ta 96%"}, {"frequency_cm-1": 84, "symmetry": "A″ (∥ b)", "relative_intensity": 0, "raman_active": true, "kinetic_energy": "Ta 93%"}, {"frequency_cm-1": 85, "symmetry": "A′ (⊥ b)", "relative_intensity": 0, "raman_active": true, "kinetic_energy": "Ta 93%"}, {"frequency_cm-1": 92, "symmetry": "A′ (⊥ b)", "relative_intensity": 0, "raman_active": true, "kinetic_energy": "Ta 93%"}, {"frequency_cm-1": 98, "symmetry": "A″ (∥ b)", "relative_intensity": 0, "raman_active": true, "kinetic_energy": "Ta 97%"}, {"frequency_cm-1": 117, "symmetry": "A″ (∥ b)", "relative_intensity": 0, "raman_active": true, "kinetic_energy": "Ta 90%"}, {"frequency_cm-1": 121, "symmetry": "A″ (∥ b)", "relative_intensity": 0, "raman_active": true, "kinetic_energy": "Ta 94%"}, {"frequency_cm-1": 130, "symmetry": "A′ (⊥ b)", "relative_intensity": 2, "raman_active": true, "kinetic_energy": "O 65%, Ta 34%"}, {"frequency_cm-1": 131, "symmetry": "A′ (⊥ b)", "relative_intensity": 0, "raman_active": true, "kinetic_energy": "O 60%, Ta 39%"}, {"frequency_cm-1": 144, "symmetry": "A′ (⊥ b)", "relative_intensity": 0, "raman_active": true, "kinetic_energy": "Ta 73%, O 24%"}, {"frequency_cm-1": 150, "symmetry": "A″ (∥ b)", "relative_intensity": 6, "raman_active": true, "kinetic_energy": "O 83%, Ta 17%"}, {"frequency_cm-1": 153, "symmetry": "A′ (⊥ b)", "relative_intensity": 2, "raman_active": true, "kinetic_energy": "O 64%, Ta 35%"}, {"frequency_cm-1": 171, "symmetry": "A′ (⊥ b)", "relative_intensity": 5, "raman_active": true, "kinetic_energy": "Ta 50%, O 49%"}, {"frequency_cm-1": 176, "symmetry": "A′ (⊥ b)", "relative_intensity": 0, "raman_active": true, "kinetic_energy": "Ta 67%, O 32%"}, {"frequency_cm-1": 186, "symmetry": "A′ (⊥ b)", "relative_intensity": 14, "raman_active": true, "kinetic_energy": "Ta 57%, O 42%"}, {"frequency_cm-1": 189, "symmetry": "A′ (⊥ b)", "relative_intensity": 37, "raman_active": true, "kinetic_energy": "Ta 48%, O 47%"}, {"frequency_cm-1": 197, "symmetry": "A′ (⊥ b)", "relative_intensity": 2, "raman_active": true, "kinetic_energy": "Ta 82%, O 18%"}, {"frequency_cm-1": 201, "symmetry": "A′ (⊥ b)", "relative_intensity": 2, "raman_active": true, "kinetic_energy": "Ta 70%, O 28%"}, {"frequency_cm-1": 201, "symmetry": "A″ (∥ b)", "relative_intensity": 21, "raman_active": true, "kinetic_energy": "O 93%"}, {"frequency_cm-1": 206, "symmetry": "A′ (⊥ b)", "relative_intensity": 0, "raman_active": true, "kinetic_energy": "Ta 80%, O 18%"}, {"frequency_cm-1": 209, "symmetry": "A′ (⊥ b)", "relative_intensity": 4, "raman_active": true, "kinetic_energy": "Ta 51%, O 47%"}, {"frequency_cm-1": 214, "symmetry": "A′ (⊥ b)", "relative_intensity": 8, "raman_active": true, "kinetic_energy": "O 85%"}, {"frequency_cm-1": 215, "symmetry": "A″ (∥ b)", "relative_intensity": 0, "raman_active": true, "kinetic_energy": "O 94%"}, {"frequency_cm-1": 221, "symmetry": "A′ (⊥ b)", "relative_intensity": 2, "raman_active": true, "kinetic_energy": "Ta 74%, O 24%"}, {"frequency_cm-1": 227, "symmetry": "A′ (⊥ b)", "relative_intensity": 0, "raman_active": true, "kinetic_energy": "Ta 55%, O 44%"}, {"frequency_cm-1": 228, "symmetry": "A″ (∥ b)", "relative_intensity": 6, "raman_active": true, "kinetic_energy": "O 92%"}, {"frequency_cm-1": 231, "symmetry": "A′ (⊥ b)", "relative_intensity": 6, "raman_active": true, "kinetic_energy": "Ta 60%, O 40%"}, {"frequency_cm-1": 231, "symmetry": "A″ (∥ b)", "relative_intensity": 10, "raman_active": true, "kinetic_energy": "O 91%"}, {"frequency_cm-1": 233, "symmetry": "A′ (⊥ b)", "relative_intensity": 12, "raman_active": true, "kinetic_energy": "O 62%, Ta 37%"}, {"frequency_cm-1": 241, "symmetry": "A″ (∥ b)", "relative_intensity": 9, "raman_active": true, "kinetic_energy": "O 85%"}, {"frequency_cm-1": 251, "symmetry": "A′ (⊥ b)", "relative_intensity": 4, "raman_active": true, "kinetic_energy": "O 55%, Ta 44%"}, {"frequency_cm-1": 258, "symmetry": "A′ (⊥ b)", "relative_intensity": 4, "raman_active": true, "kinetic_energy": "Ta 54%, O 44%"}, {"frequency_cm-1": 263, "symmetry": "A″ (∥ b)", "relative_intensity": 0, "raman_active": true, "kinetic_energy": "O 98%"}, {"frequency_cm-1": 264, "symmetry": "A′ (⊥ b)", "relative_intensity": 9, "raman_active": true, "kinetic_energy": "O 78%, Ta 22%"}, {"frequency_cm-1": 265, "symmetry": "A″ (∥ b)", "relative_intensity": 0, "raman_active": true, "kinetic_energy": "O 98%"}, {"frequency_cm-1": 266, "symmetry": "A′ (⊥ b)", "relative_intensity": 2, "raman_active": true, "kinetic_energy": "O 86%"}, {"frequency_cm-1": 273, "symmetry": "A″ (∥ b)", "relative_intensity": 0, "raman_active": true, "kinetic_energy": "O 98%"}, {"frequency_cm-1": 275, "symmetry": "A′ (⊥ b)", "relative_intensity": 9, "raman_active": true, "kinetic_energy": "O 87%"}, {"frequency_cm-1": 277, "symmetry": "A″ (∥ b)", "relative_intensity": 0, "raman_active": true, "kinetic_energy": "O 97%"}, {"frequency_cm-1": 283, "symmetry": "A′ (⊥ b)", "relative_intensity": 0, "raman_active": true, "kinetic_energy": "O 81%, Ta 17%"}, {"frequency_cm-1": 283, "symmetry": "A″ (∥ b)", "relative_intensity": 0, "raman_active": true, "kinetic_energy": "O 98%"}, {"frequency_cm-1": 293, "symmetry": "A′ (⊥ b)", "relative_intensity": 0, "raman_active": true, "kinetic_energy": "O 88%"}, {"frequency_cm-1": 299, "symmetry": "A′ (⊥ b)", "relative_intensity": 3, "raman_active": true, "kinetic_energy": "O 85%"}, {"frequency_cm-1": 308, "symmetry": "A′ (⊥ b)", "relative_intensity": 0, "raman_active": true, "kinetic_energy": "O 86%"}, {"frequency_cm-1": 321, "symmetry": "A″ (∥ b)", "relative_intensity": 2, "raman_active": true, "kinetic_energy": "N 72%, O 27%"}, {"frequency_cm-1": 322, "symmetry": "A′ (⊥ b)", "relative_intensity": 12, "raman_active": true, "kinetic_energy": "O 84%"}, {"frequency_cm-1": 328, "symmetry": "A′ (⊥ b)", "relative_intensity": 1, "raman_active": true, "kinetic_energy": "O 86%"}, {"frequency_cm-1": 340, "symmetry": "A′ (⊥ b)", "relative_intensity": 0, "raman_active": true, "kinetic_energy": "O 79%"}, {"frequency_cm-1": 342, "symmetry": "A′ (⊥ b)", "relative_intensity": 1, "raman_active": true, "kinetic_energy": "O 86%"}, {"frequency_cm-1": 373, "symmetry": "A′ (⊥ b)", "relative_intensity": 0, "raman_active": true, "kinetic_energy": "O 92%"}, {"frequency_cm-1": 379, "symmetry": "A′ (⊥ b)", "relative_intensity": 0, "raman_active": true, "kinetic_energy": "O 94%"}, {"frequency_cm-1": 394, "symmetry": "A′ (⊥ b)", "relative_intensity": 1, "raman_active": true, "kinetic_energy": "O 88%"}, {"frequency_cm-1": 429, "symmetry": "A′ (⊥ b)", "relative_intensity": 0, "raman_active": true, "kinetic_energy": "O 86%"}, {"frequency_cm-1": 436, "symmetry": "A′ (⊥ b)", "relative_intensity": 4, "raman_active": true, "kinetic_energy": "O 80%"}, {"frequency_cm-1": 449, "symmetry": "A′ (⊥ b)", "relative_intensity": 11, "raman_active": true, "kinetic_energy": "O 84%"}, {"frequency_cm-1": 476, "symmetry": "A′ (⊥ b)", "relative_intensity": 0, "raman_active": true, "kinetic_energy": "O 89%"}, {"frequency_cm-1": 481, "symmetry": "A′ (⊥ b)", "relative_intensity": 7, "raman_active": true, "kinetic_energy": "N 52%, O 41%", "motion": "stretches Ta–N"}, {"frequency_cm-1": 494, "symmetry": "A″ (∥ b)", "relative_intensity": 3, "raman_active": true, "kinetic_energy": "O 94%", "motion": "stretches Ta–O"}, {"frequency_cm-1": 504, "symmetry": "A″ (∥ b)", "relative_intensity": 3, "raman_active": true, "kinetic_energy": "O 73%, N 24%", "motion": "stretches Ta–O"}, {"frequency_cm-1": 506, "symmetry": "A′ (⊥ b)", "relative_intensity": 12, "raman_active": true, "kinetic_energy": "N 67%, O 30%", "motion": "stretches Ta–N"}, {"frequency_cm-1": 507, "symmetry": "A″ (∥ b)", "relative_intensity": 16, "raman_active": true, "kinetic_energy": "O 90%", "motion": "stretches Ta–O"}, {"frequency_cm-1": 516, "symmetry": "A″ (∥ b)", "relative_intensity": 100, "raman_active": true, "kinetic_energy": "O 67%, N 30%", "motion": "stretches Ta–O"}, {"frequency_cm-1": 522, "symmetry": "A′ (⊥ b)", "relative_intensity": 22, "raman_active": true, "kinetic_energy": "N 66%, O 30%", "motion": "stretches Ta–N"}, {"frequency_cm-1": 544, "symmetry": "A′ (⊥ b)", "relative_intensity": 20, "raman_active": true, "kinetic_energy": "N 69%, O 27%", "motion": "stretches Ta–N"}, {"frequency_cm-1": 575, "symmetry": "A′ (⊥ b)", "relative_intensity": 4, "raman_active": true, "kinetic_energy": "N 77%, O 20%", "motion": "stretches Ta–N"}, {"frequency_cm-1": 591, "symmetry": "A″ (∥ b)", "relative_intensity": 0, "raman_active": true, "kinetic_energy": "O 98%", "motion": "stretches Ta–O"}, {"frequency_cm-1": 596, "symmetry": "A″ (∥ b)", "relative_intensity": 0, "raman_active": true, "kinetic_energy": "O 98%", "motion": "stretches Ta–O"}, {"frequency_cm-1": 646, "symmetry": "A″ (∥ b)", "relative_intensity": 0, "raman_active": true, "kinetic_energy": "O 99%", "motion": "stretches Ta–O"}, {"frequency_cm-1": 654, "symmetry": "A′ (⊥ b)", "relative_intensity": 0, "raman_active": true, "kinetic_energy": "O 85%", "motion": "stretches Ta–O"}, {"frequency_cm-1": 690, "symmetry": "A′ (⊥ b)", "relative_intensity": 1, "raman_active": true, "kinetic_energy": "O 82%", "motion": "stretches Ta–O"}, {"frequency_cm-1": 702, "symmetry": "A′ (⊥ b)", "relative_intensity": 0, "raman_active": true, "kinetic_energy": "O 90%", "motion": "stretches Ta–O"}, {"frequency_cm-1": 722, "symmetry": "A″ (∥ b)", "relative_intensity": 0, "raman_active": true, "kinetic_energy": "N 64%, O 35%", "motion": "stretches Ta–N"}, {"frequency_cm-1": 724, "symmetry": "A′ (⊥ b)", "relative_intensity": 0, "raman_active": true, "kinetic_energy": "O 91%", "motion": "stretches Ta–O"}, {"frequency_cm-1": 725, "symmetry": "A″ (∥ b)", "relative_intensity": 0, "raman_active": true, "kinetic_energy": "N 65%, O 34%", "motion": "stretches Ta–N"}, {"frequency_cm-1": 778, "symmetry": "A′ (⊥ b)", "relative_intensity": 60, "raman_active": true, "kinetic_energy": "O 75%, N 24%", "motion": "stretches Ta–O"}, {"frequency_cm-1": 781, "symmetry": "A′ (⊥ b)", "relative_intensity": 59, "raman_active": true, "kinetic_energy": "O 77%, N 21%", "motion": "stretches Ta–O"}, {"frequency_cm-1": 832, "symmetry": "A′ (⊥ b)", "relative_intensity": 10, "raman_active": true, "kinetic_energy": "O 82%, N 16%", "motion": "stretches Ta–O"}, {"frequency_cm-1": 912, "symmetry": "A′ (⊥ b)", "relative_intensity": 9, "raman_active": true, "kinetic_energy": "O 85%", "motion": "stretches Ta–O"}, {"frequency_cm-1": 942, "symmetry": "A′ (⊥ b)", "relative_intensity": 0, "raman_active": true, "kinetic_energy": "O 83%, N 15%", "motion": "stretches Ta–O"}, {"frequency_cm-1": 996, "symmetry": "A′ (⊥ b)", "relative_intensity": 0, "raman_active": true, "kinetic_energy": "O 73%, N 24%", "motion": "stretches Ta–O"}, {"frequency_cm-1": 998, "symmetry": "A′ (⊥ b)", "relative_intensity": 0, "raman_active": true, "kinetic_energy": "O 87%", "motion": "stretches Ta–O"}, {"frequency_cm-1": 1039, "symmetry": "A′ (⊥ b)", "relative_intensity": 0, "raman_active": true, "kinetic_energy": "O 97%", "motion": "stretches Ta–O"}]}}, "ground_state": {"method": "r²SCAN", "program": "dft", "energy_above_hull_meV_per_atom": 9, "magnetic_order": "none"}, "notes_on_the_results": {"notes": ["No line or strength counts as a value, since the structure is unstable.", "The Born charges, as means over directions and each element's atoms, are 7.32 for Ta, −3.05 for O and −3.68 for N. A line's dipole needn't follow from the mean Born charges, since their principal values run from 5.69 to 9.88 for Ta, from −7.60 to −0.91 for O and from −6.53 to −1.28 for N.", "An imaginary frequency means that in r²SCAN the crystal would distort along that vibration. Moving the atoms along the vibration at 35i cm⁻¹ would lower the space group to P1."]}, "run_times": {"this_property": ["r²SCAN DFPT Γ-point phonons, permittivity and Born charges with their ground state (30 atoms, 40 k-points, further k-points of its own for the field's response): 3.5 min on 16 vCPUs (AMD EPYC).", "r²SCAN DFPT Γ-point phonons with their ground state (30 atoms, 144 k-points): 22 min on 16 vCPUs (AMD EPYC).", "Together these used 6.7 vCPU-hours."]}}